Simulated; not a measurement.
{"material": "amorphous SiO₂/largely crystalline HfO₂ with an oxide layer of 50% La and 50% Lu, at 3.6×10¹⁴ cations/cm²", "family": "thinner and thicker dipole layers between amorphous silica and largely crystalline hafnia", "design": {"dopant": "Lu", "codopant": "La", "share": 50, "cations": 4}, "added_cations_1e14_per_cm2": {"La": 1.81, "Lu": 1.81}, "method": "Learned potentials made this structure. NEP89 quenched the two films, and PET-MAD relaxed them, and then, with every mass set to 25 u, melted the middle of the stack at 5000 K, held it at 3200 K for 4.5 ps, cooled it to 1400 K in 9 ps and then to 100 K, and relaxed it. r²SCAN at 500 eV (PAW, Γ point, dipole correction) then relaxed it for up to 12 steps, towards 0.12 eV/Å. Atoms tagged 0 stayed where the potentials put them, and those tagged 2 moved as one body. The undoped stacks' and crystalline oxides' values were calculated beforehand in the DFT code, with the same PAW files. A threshold shift is the vacuum step of a blank, which is the same stack with a layer of HfO₂, less this stack's. The blank's layer has as many cations as this one. What HSE06 adds to the blank is taken from a blank with eight. No cell was tested for whether bonds still join the silica to the hafnia.", "check_against_measurements": "At this dose the method failed its check. With La, Al and Y, mean shifts from the blank were 0.165 V off, where predicting no shift gives 0.166, though the three came out in the measured order. From the stack with no layer, which wasn't the check's zero, they were 0.05 V off. The measured values were interpolated or scaled from other doses, and the other elements and quantities are unchecked at this one. Measured with La alone, in other stacks: −55 mV for each 10¹⁴/cm² (Suarez-Segovia et al., IEEE Electron Device Letters), and −0.35 V from a cap of unknown dose (Sato et al., VLSI Symposium 2008). No measured shift was compared for Lu.", "limits": "There is no silicon channel, gate metal or fixed charge, and the layer was put at the interface by hand. The potentials have no explicit long-range electrostatics. PET-MAD's energies favour large dipoles more than r²SCAN's do, so it probably exaggerates differences between layers. The slab's free faces can set its gap. The melt's height is fixed by an assumed volume for each oxide, which the added thickness mostly repeats.", "note": "This is one small glass. Its step scatters from glass to glass by 0.6 to 1.2 V, depending on the layer, so only the mean of many is a prediction. A state's shares are as the DFT code divides it among the atoms, and another division would give other shares.", "zero_of_the_shifts": "The blank only adds HfO₂ to HfO₂, which should shift nothing, yet its vacuum step lies 0.21 ± 0.05 V from that of the stack with no layer, for an unknown cause. So the zero of these shifts is unsure by about that much, and those from the blank were mostly more negative than the measured ones.", "threshold_shift_of_all_cells_V": {"mean": -0.319, "standard_error": 0.07, "cells": 128, "mean_from_the_stack_with_no_layer": -0.106}, "r2SCAN": {"vacuum_step_hafnia_less_silica_eV": -1.345, "slab_gap_eV": 4.096, "highest_filled_state_shares": {"O": 0.94, "Si": 0.0, "Hf": 0.04, "La": 0.0, "Lu": 0.02}, "lowest_empty_state_shares": {"O": 0.41, "Si": 0.02, "Hf": 0.34, "La": 0.23, "Lu": 0.0}, "threshold_shift_V": -0.549, "largest_force_left_eV_per_angstrom": 0.118, "dopants": {"La": {"effective_coordination_number": 4.68, "oxygen_bond_angstrom": 2.391, "share_of_its_oxygens_on_Si": 0.25, "share_of_its_oxygens_on_Hf": 0.88}, "Lu": {"effective_coordination_number": 5.82, "oxygen_bond_angstrom": 2.247, "share_of_its_oxygens_on_Si": 0.08, "share_of_its_oxygens_on_Hf": 1.0}}, "Si_O_Si_bridges": 43, "oxygens_on_one_Si": 10, "O_O_bonds": 0}, "structure_from_the_learned_potentials": {"cell_angstrom": [10.5, 10.5, 28.0], "elements": "O O O Si O Si O Si O O O Si Si O Si O Si O O Si O O O Si Si O O O Si Si O Si O Si O Si O Si O Si O O Si O Si O O O O Si O O O O O O O O O O Si O Si O Si O O O O O Si O O O O O Hf O Hf Hf Hf Hf O O O O Hf O O Hf O O Hf O O Hf O O Hf O O O Hf O O O O Hf O Hf Hf O O O Hf O Hf O Hf O Hf O O Hf O O O O O O O O O O Hf Hf O Hf O Hf O O Hf O La O Lu O O O O La Lu O", "tags": "0001011001011100000101101101110001101010100110110100101011000011010100011111211122112121222222122211211121212212221112121112222121121121221221121111111111", "positions_angstrom": [[5.747, 2.725, 7.672], [1.735, 3.892, 5.703], [0.318, 4.396, 7.85], [6.287, 3.043, 9.181], [6.294, 5.914, 7.532], [4.978, 4.005, 11.674], [1.325, 3.882, 10.283], [0.259, 4.372, 6.222], [9.318, 0.576, 5.442], [8.335, 5.972, 12.522], [5.131, 6.697, 5.436], [9.709, 9.623, 10.709], [0.533, 4.952, 9.369], [0.466, 0.235, 14.48], [8.843, 1.992, 6.102], [10.344, 5.91, 5.819], [7.461, 5.685, 8.634], [9.013, 8.357, 6.081], [1.593, 8.544, 7.806], [6.896, 8.153, 10.461], [6.5, 4.325, 5.481], [5.662, 8.924, 9.766], [9.959, 9.664, 12.303], [5.953, 2.95, 6.083], [1.552, 7.963, 9.312], [6.535, 7.879, 12.018], [3.918, 0.04, 8.668], [9.662, 5.223, 10.282], [9.03, 4.725, 11.698], [4.229, 8.947, 9.018], [9.634, 3.344, 5.612], [9.035, 6.769, 6.283], [1.346, 0.962, 8.474], [1.225, 6.625, 13.841], [5.688, 2.726, 12.432], [6.416, 5.857, 5.903], [0.367, 8.657, 10.141], [2.049, 9.017, 6.323], [6.811, 1.824, 10.192], [10.226, 0.905, 8.505], [7.118, 6.64, 9.887], [4.352, 7.884, 7.775], [3.193, 3.701, 6.431], [1.324, 6.368, 9.266], [6.725, 6.435, 12.714], [0.735, 9.336, 5.466], [3.007, 8.376, 9.946], [5.662, 5.394, 12.12], [9.304, 1.963, 7.671], [7.123, 2.306, 11.755], [8.743, 6.346, 7.856], [9.842, 10.011, 7.778], [1.472, 6.04, 12.381], [4.4, 3.028, 5.518], [8.242, 9.032, 10.363], [3.531, 5.275, 6.912], [5.129, 3.79, 10.06], [3.504, 3.924, 12.2], [7.236, 1.981, 5.767], [2.794, 10.474, 6.43], [9.833, 9.723, 6.178], [7.792, 6.409, 5.328], [10.427, 9.355, 13.819], [7.827, 3.714, 11.454], [3.943, 6.858, 6.538], [9.811, 0.642, 10.073], [7.516, 4.09, 8.951], [10.41, 6.015, 14.53], [2.828, 7.73, 5.725], [3.059, 2.506, 7.553], [2.815, 0.906, 7.783], [7.817, 1.591, 13.026], [9.946, 0.423, 17.667], [1.631, 3.133, 14.14], [8.391, 4.67, 15.982], [1.489, 5.935, 17.41], [0.402, 5.694, 22.242], [2.064, 8.165, 19.019], [3.902, 2.4, 18.363], [0.251, 6.978, 18.575], [2.153, 8.359, 21.137], [7.4, 5.695, 22.242], [2.918, 9.486, 16.25], [9.262, 8.56, 14.626], [7.402, 6.947, 20.658], [5.545, 8.152, 19.067], [9.151, 8.358, 21.14], [0.649, 2.86, 16.722], [7.399, 4.223, 20.854], [5.648, 3.107, 21.144], [0.4, 9.474, 20.854], [9.149, 4.547, 22.669], [7.402, 0.443, 22.248], [7.399, 1.696, 20.666], [2.396, 0.763, 18.297], [0.401, 0.442, 22.248], [5.656, 9.796, 22.669], [2.151, 4.545, 22.671], [6.782, 1.463, 14.876], [3.553, 2.474, 16.38], [7.404, 9.476, 20.85], [9.033, 5.794, 18.478], [8.529, 6.489, 15.073], [5.144, 0.665, 18.278], [5.646, 1.739, 22.62], [7.994, 7.597, 16.631], [2.149, 6.987, 22.609], [7.044, 1.226, 18.487], [5.651, 6.99, 22.611], [3.9, 5.695, 22.24], [7.838, 4.274, 17.869], [3.897, 4.222, 20.851], [9.149, 9.794, 22.672], [9.152, 1.737, 22.62], [1.582, 4.084, 12.255], [3.847, 4.508, 17.809], [9.051, 9.501, 16.649], [2.148, 1.735, 22.622], [2.149, 7.664, 16.32], [5.648, 4.549, 22.666], [0.645, 1.757, 18.444], [3.921, 7.336, 17.225], [8.277, 0.386, 15.391], [2.149, 3.104, 21.146], [0.4, 6.946, 20.656], [3.901, 6.947, 20.656], [2.153, 9.793, 22.667], [5.852, 3.003, 19.031], [9.153, 6.988, 22.614], [9.224, 8.32, 19.068], [6.376, 5.732, 18.262], [0.401, 1.695, 20.664], [7.455, 9.813, 17.913], [2.112, 3.129, 19.102], [9.149, 3.107, 21.145], [4.434, 6.153, 18.644], [3.898, 1.696, 20.664], [5.654, 8.359, 21.137], [8.922, 2.865, 18.901], [3.903, 0.442, 22.247], [3.905, 9.475, 20.853], [7.095, 2.362, 16.771], [7.423, 7.551, 18.535], [0.401, 4.222, 20.854], [9.995, 2.46, 14.77], [0.256, 8.196, 16.885], [3.723, 9.51, 18.283], [6.701, 6.547, 14.301], [2.445, 6.229, 14.875], [10.038, 3.889, 12.645], [5.18, 0.533, 14.708], [2.94, 0.86, 14.976], [2.256, 4.252, 16.251], [1.234, 8.281, 13.931]]}, "structure_after_r2SCAN": {"cell_angstrom": [10.5, 10.5, 28.0], "elements": "O O O Si O Si O Si O O O Si Si O Si O Si O O Si O O O Si Si O O O Si Si O Si O Si O Si O Si O Si O O Si O Si O O O O Si O O O O O O O O O O Si O Si O Si O O O O O Si O O O O O Hf O Hf Hf Hf Hf O O O O Hf O O Hf O O Hf O O Hf O O Hf O O O Hf O O O O Hf O Hf Hf O O O Hf O Hf O Hf O Hf O O Hf O O O O O O O O O O Hf Hf O Hf O Hf O O Hf O La O Lu O O O O La Lu O", "tags": "0001011001011100000101101101110001101010100110110100101011000011010100011111211122112121222222122211211121212212221112121112222121121121221221121111111111", "positions_angstrom": [[5.747, 2.725, 7.672], [1.735, 3.892, 5.703], [0.318, 4.396, 7.85], [6.274, 3.067, 9.176], [6.294, 5.914, 7.532], [4.976, 4.063, 11.67], [1.286, 3.868, 10.275], [0.259, 4.372, 6.222], [9.318, 0.576, 5.442], [8.304, 6.066, 12.495], [5.131, 6.697, 5.436], [9.706, 9.622, 10.656], [0.528, 4.959, 9.366], [0.538, 0.38, 14.341], [8.843, 1.992, 6.102], [10.344, 5.91, 5.819], [7.461, 5.685, 8.634], [9.013, 8.357, 6.081], [1.593, 8.544, 7.806], [6.893, 8.174, 10.42], [6.5, 4.325, 5.481], [5.676, 8.953, 9.712], [9.982, 9.701, 12.229], [5.953, 2.95, 6.083], [1.562, 7.952, 9.308], [6.496, 7.948, 11.969], [3.918, 0.04, 8.668], [9.661, 5.284, 10.266], [9.014, 4.812, 11.69], [4.229, 8.951, 9.007], [9.634, 3.344, 5.612], [9.035, 6.769, 6.283], [1.346, 0.962, 8.474], [1.245, 6.744, 13.753], [5.722, 2.801, 12.439], [6.416, 5.857, 5.903], [0.358, 8.645, 10.099], [2.049, 9.017, 6.323], [6.799, 1.857, 10.177], [10.226, 0.905, 8.505], [7.105, 6.651, 9.873], [4.352, 7.884, 7.775], [3.193, 3.701, 6.431], [1.35, 6.358, 9.245], [6.691, 6.522, 12.7], [0.735, 9.336, 5.466], [3.013, 8.376, 9.941], [5.627, 5.46, 12.141], [9.304, 1.963, 7.671], [7.145, 2.378, 11.711], [8.743, 6.346, 7.856], [9.842, 10.011, 7.778], [1.482, 6.106, 12.313], [4.4, 3.028, 5.518], [8.243, 9.036, 10.312], [3.531, 5.275, 6.912], [5.136, 3.839, 10.056], [3.49, 3.94, 12.148], [7.236, 1.981, 5.767], [2.794, 10.474, 6.43], [9.833, 9.723, 6.178], [7.792, 6.409, 5.328], [10.481, 9.492, 13.738], [7.808, 3.807, 11.423], [3.943, 6.858, 6.538], [9.804, 0.649, 10.053], [7.516, 4.09, 8.951], [10.425, 6.194, 14.472], [2.828, 7.73, 5.725], [3.059, 2.506, 7.553], [2.815, 0.906, 7.783], [7.87, 1.638, 12.924], [10.078, 0.82, 17.297], [1.638, 3.212, 14.083], [8.36, 4.952, 15.936], [1.582, 6.262, 17.329], [0.413, 6.061, 22.083], [2.105, 8.499, 18.874], [3.929, 2.724, 18.22], [0.258, 7.26, 18.436], [2.164, 8.725, 20.979], [7.412, 6.062, 22.083], [2.852, 9.805, 16.105], [9.307, 8.747, 14.56], [7.413, 7.314, 20.5], [5.537, 8.523, 18.907], [9.162, 8.725, 20.982], [0.637, 3.27, 16.664], [7.41, 4.59, 20.696], [5.659, 3.474, 20.986], [0.411, 9.84, 20.696], [9.16, 4.914, 22.511], [7.413, 0.809, 22.089], [7.41, 2.063, 20.508], [2.413, 1.106, 18.225], [0.412, 0.808, 22.09], [5.666, 10.162, 22.511], [2.162, 4.912, 22.513], [6.795, 1.626, 14.746], [3.56, 2.718, 16.247], [7.415, 9.842, 20.692], [9.032, 6.096, 18.389], [8.532, 6.716, 14.998], [5.167, 0.996, 18.17], [5.657, 2.106, 22.462], [8.003, 7.878, 16.519], [2.16, 7.354, 22.451], [7.064, 1.546, 18.346], [5.662, 7.357, 22.453], [3.911, 6.061, 22.082], [7.791, 4.598, 17.805], [3.908, 4.588, 20.693], [9.16, 10.16, 22.514], [9.163, 2.104, 22.462], [1.56, 4.139, 12.242], [3.91, 4.822, 17.647], [9.115, 9.762, 16.545], [2.159, 2.102, 22.464], [2.169, 7.946, 16.142], [5.659, 4.916, 22.508], [0.669, 2.102, 18.322], [3.959, 7.678, 17.02], [8.318, 0.579, 15.238], [2.16, 3.471, 20.988], [0.412, 7.313, 20.498], [3.912, 7.314, 20.498], [2.164, 10.159, 22.509], [5.91, 3.372, 18.852], [9.164, 7.355, 22.455], [9.253, 8.664, 18.893], [6.348, 6.097, 18.142], [0.412, 2.061, 20.506], [7.523, 10.161, 17.787], [2.131, 3.497, 18.936], [9.16, 3.473, 20.987], [4.398, 6.509, 18.47], [3.909, 2.062, 20.506], [5.665, 8.725, 20.979], [8.924, 3.165, 18.765], [3.914, 0.809, 22.089], [3.916, 9.841, 20.695], [7.137, 2.59, 16.591], [7.41, 7.898, 18.402], [0.412, 4.588, 20.696], [9.988, 2.545, 14.851], [0.29, 8.455, 16.759], [3.72, 9.849, 18.11], [6.676, 6.711, 14.276], [2.478, 6.387, 14.774], [10.018, 3.997, 12.651], [5.232, 0.645, 14.642], [2.996, 1.111, 14.754], [2.293, 4.535, 16.157], [1.278, 8.406, 13.841]]}, "run_times": ["melt and quench of 2 cells with the learned potential PET-MAD, 64 runs (154 atoms): 2,233 to 4,545 s each on 4 vCPUs (AMD EPYC, Intel Xeon).", "r²SCAN relaxation, 128 runs (154 atoms): 103 to 852 s each on 16 vCPUs (AMD EPYC, Intel Xeon).", "HSE06 single point, 4 runs (154 atoms): 422 to 694 s each on 16 vCPUs (AMD EPYC)."]}